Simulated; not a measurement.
{"material": "amorphous SiO₂/largely crystalline HfO₂ with an oxide layer of 75% Mo and 25% Ta", "family": "dipole layers between amorphous silica and largely crystalline hafnia", "design": {"dopant": "Ta", "codopant": "Mo", "share": 75}, "added_cations_1e14_per_cm2": {"Mo": 5.44, "Ta": 1.81}, "method": "Learned potentials made this structure. NEP89 quenched the two films, and PET-MAD relaxed them, and then, with every mass set to 25 u, melted the middle of the stack at 5000 K, held it at 3200 K for 4.5 ps, cooled it to 1400 K in 9 ps and then to 100 K, and relaxed it. r²SCAN at 500 eV (PAW, Γ point, dipole correction) then relaxed it for up to 12 steps, towards 0.12 eV/Å. Atoms tagged 0 stayed where the potentials put them, and those tagged 2 moved as one body. The undoped stacks' and crystalline oxides' values were calculated beforehand in the DFT code, with the same PAW files. A threshold shift is the vacuum step of a blank, which is the same stack with a layer of HfO₂, less this stack's.", "check_against_measurements": "This method missed its check: for six elements, differences between mean shifts were 0.32 V off, where 0.25 was allowed and predicting no change gives 0.44. That supports a large change's direction, and not its size. The other quantities are unchecked. No measured shift was compared for Mo.", "limits": "There is no silicon channel, gate metal or fixed charge, and the layer was put at the interface by hand. The potentials have no explicit long-range electrostatics. PET-MAD's energies favour large dipoles more than r²SCAN's do, so it probably exaggerates differences between layers. The slab's free faces can set its gap. The melt's height is fixed by an assumed volume for each oxide, which the added thickness mostly repeats.", "note": "This is one small glass. Its step scatters from glass to glass by 0.6 to 1.2 V, depending on the layer, so only the mean of many is a prediction. A state's shares are as the DFT code divides it among the atoms, and another division would give other shares.", "zero_of_the_shifts": "The blank only adds HfO₂ to HfO₂, which should shift nothing, yet its vacuum step lies 0.26 ± 0.05 V from that of the stack with no layer, for an unknown cause. So the zero of these shifts is unsure by about that much, and those from the blank were mostly more negative than the measured ones.", "threshold_shift_of_all_cells_V": {"mean": -0.42, "standard_error": 0.08, "cells": 127, "mean_from_the_stack_with_no_layer": -0.156}, "r2SCAN": {"vacuum_step_hafnia_less_silica_eV": -0.45, "slab_gap_eV": 2.247, "highest_filled_state_shares": {"O": 0.95, "Si": 0.0, "Hf": 0.04, "Mo": 0.0, "Ta": 0.0}, "lowest_empty_state_shares": {"O": 0.35, "Si": 0.0, "Hf": 0.05, "Mo": 0.58, "Ta": 0.01}, "threshold_shift_V": -0.919, "largest_force_left_eV_per_angstrom": 0.1, "dopants": {"Mo": {"effective_coordination_number": 3.88, "oxygen_bond_angstrom": 1.781, "share_of_its_oxygens_on_Si": 0.19, "share_of_its_oxygens_on_Hf": 0.56}, "Ta": {"effective_coordination_number": 6.1, "oxygen_bond_angstrom": 2.02, "share_of_its_oxygens_on_Si": 0.0, "share_of_its_oxygens_on_Hf": 0.92}}, "Si_O_Si_bridges": 45, "oxygens_on_one_Si": 6, "O_O_bonds": 0}, "structure_from_the_learned_potentials": {"cell_angstrom": [10.5, 10.5, 31.0], "elements": "O O Si O O O O Si Si O O Si O O O Si O O Si Si Si O O Si O O O Si O O Si Si O O O O O Si Si O O O Si Si O O Si O O Si O O O O O O O O O Si O Si Si O O O O Si Si O O Si Hf O O O Hf Hf O O O Hf O Hf O Hf Hf O O Hf Hf O O O O Hf O O O O Hf Hf O Hf Hf O O O O O O O O O Hf Hf Hf Hf O O O O O Hf O O Hf O O O O Hf O O O Hf Hf O O O Hf O O O O O O Mo O Mo Ta Mo O O O O O Mo O O O O O O O O O O O O O Mo O Mo Ta", "tags": "1000101110101100011011011111001100111011010100010001010111100101000010001122121211112122222221222112121221121122111212221221111111121222112212211111111111111111111111111111111", "positions_angstrom": [[9.812, 1.527, 11.557], [0.514, 7.755, 8.298], [7.578, 5.099, 6.336], [5.448, 2.96, 7.69], [0.333, 9.795, 10.921], [6.96, 9.418, 6.119], [9.034, 6.391, 12.582], [8.652, 2.656, 11.631], [2.628, 0.574, 9.667], [1.35, 4.02, 5.752], [2.153, 7.898, 11.374], [0.034, 3.964, 6.736], [1.269, 1.449, 9.747], [6.301, 6.458, 12.751], [3.249, 5.728, 5.982], [6.077, 6.374, 8.59], [7.47, 6.648, 5.763], [9.92, 6.24, 10.093], [10.4, 0.755, 10.286], [3.808, 7.034, 6.746], [4.784, 2.932, 11.44], [9.35, 4.084, 11.435], [5.039, 7.69, 5.918], [6.992, 1.874, 14.162], [1.898, 9.541, 13.281], [7.724, 2.237, 10.341], [5.441, 1.558, 10.877], [5.45, 5.69, 11.619], [6.71, 7.757, 8.023], [0.316, 5.029, 7.928], [6.726, 0.965, 10.03], [1.73, 9.41, 11.657], [4.504, 6.445, 8.12], [2.979, 3.756, 7.823], [7.984, 2.6, 13.105], [2.882, 10.47, 11.157], [0.787, 3.778, 19.889], [4.164, 3.02, 8.647], [9.973, 5.566, 11.572], [7.71, 8.624, 12.877], [4.05, 3.232, 5.5], [2.015, 5.997, 9.643], [5.555, 2.891, 6.084], [7.725, 7.054, 13.257], [9.461, 0.794, 8.93], [3.743, 1.508, 9.056], [9.966, 0.881, 7.401], [7.065, 10.153, 10.934], [0.534, 10.145, 7.088], [2.902, 4.169, 6.232], [2.411, 9.718, 8.828], [6.062, 6.169, 10.186], [6.595, 4.036, 5.572], [4.391, 2.228, 16.52], [0.008, 2.388, 7.124], [6.66, 0.451, 13.492], [5.77, 4.12, 11.945], [1.065, 5.58, 12.023], [3.826, 5.952, 11.701], [0.559, 6.25, 8.939], [9.084, 4.483, 6.171], [6.647, 9.733, 12.446], [1.488, 8.949, 7.742], [4.221, 3.708, 10.101], [8.576, 0.774, 6.591], [6.12, 1.372, 5.909], [6.996, 5.216, 7.872], [7.029, 0.372, 6.845], [2.311, 6.296, 11.214], [2.605, 8.134, 6.856], [6.599, 0.377, 8.47], [6.583, 7.89, 6.399], [8.13, 0.485, 17.29], [8.64, 0.429, 19.726], [6.656, 5.558, 25.492], [1.738, 0.31, 23.686], [4.46, 4.096, 21.442], [2.848, 9.057, 23.968], [6.195, 3.638, 20.464], [9.514, 3.809, 23.488], [7.025, 9.544, 18.104], [3.026, 0.922, 17.275], [4.512, 4.663, 17.05], [8.275, 8.727, 19.744], [4.214, 2.06, 25.457], [5.29, 8.492, 18.264], [0.262, 0.307, 25.074], [4.268, 0.311, 23.492], [9.463, 2.06, 25.448], [2.851, 2.06, 23.977], [8.098, 5.558, 23.965], [9.461, 5.563, 25.444], [6.658, 9.053, 25.493], [6.86, 4.874, 18.092], [1.405, 2.058, 25.501], [5.513, 0.304, 25.078], [4.265, 3.807, 23.493], [0.372, 9.364, 21.695], [0.383, 7.677, 15.915], [6.984, 3.806, 23.686], [0.292, 7.285, 21.507], [5.512, 7.305, 25.071], [5.407, 5.884, 21.074], [5.512, 3.806, 25.078], [8.1, 2.057, 23.97], [1.929, 7.282, 20.444], [3.418, 3.896, 19.643], [1.735, 3.808, 23.687], [3.13, 5.489, 21.919], [1.635, 2.423, 18.111], [9.512, 7.307, 23.481], [6.984, 0.306, 23.683], [0.439, 5.407, 21.993], [3.288, 0.96, 19.422], [6.19, 3.284, 16.793], [0.26, 3.808, 25.076], [7.147, 5.525, 20.082], [2.848, 5.56, 23.971], [1.404, 5.56, 25.495], [9.516, 0.312, 23.486], [0.693, 0.692, 19.881], [4.262, 7.305, 23.487], [6.657, 2.054, 25.497], [4.152, 0.161, 21.183], [4.181, 9.84, 17.42], [9.341, 7.118, 20.185], [7.259, 1.962, 20.19], [0.5, 2.091, 21.783], [10.1, 4.395, 17.063], [3.208, 2.126, 21.697], [6.885, 1.94, 18.154], [0.26, 7.307, 25.068], [3.109, 9.103, 21.962], [1.731, 7.308, 23.676], [4.215, 9.056, 25.443], [8.098, 9.057, 23.963], [3.748, 7.343, 21.133], [1.5, 10.195, 16.663], [6.982, 7.307, 23.675], [1.406, 9.055, 25.493], [9.852, 3.909, 21.476], [9.464, 9.058, 25.438], [4.213, 5.56, 25.448], [7.449, 1.668, 15.718], [8.894, 3.502, 19.531], [5.916, 7.156, 16.797], [5.103, 9.139, 12.579], [10.33, 3.223, 18.221], [8.679, 6.742, 17.449], [3.707, 9.322, 13.813], [9.871, 0.372, 21.408], [0.023, 9.177, 16.584], [7.32, 4.511, 15.68], [4.743, 8.986, 20.155], [9.154, 10.009, 15.735], [2.279, 1.919, 15.268], [9.713, 9.189, 18.199], [3.419, 5.199, 18.301], [6.781, 7.436, 19.531], [3.317, 4.329, 14.662], [1.916, 5.447, 17.611], [3.742, 8.013, 14.857], [8.201, 5.176, 21.749], [8.324, 9.391, 21.675], [8.46, 2.041, 21.84], [7.849, 6.947, 14.856], [4.057, 6.801, 18.897], [9.678, 1.744, 17.49], [5.686, 2.799, 14.476], [5.924, 0.88, 21.045], [4.082, 0.215, 14.729], [3.68, 2.705, 14.569], [3.753, 2.512, 12.633], [7.387, 6.173, 16.516], [1.831, 2.132, 20.195]]}, "structure_after_r2SCAN": {"cell_angstrom": [10.5, 10.5, 31.0], "elements": "O O Si O O O O Si Si O O Si O O O Si O O Si Si Si O O Si O O O Si O O Si Si O O O O O Si Si O O O Si Si O O Si O O Si O O O O O O O O O Si O Si Si O O O O Si Si O O Si Hf O O O Hf Hf O O O Hf O Hf O Hf Hf O O Hf Hf O O O O Hf O O O O Hf Hf O Hf Hf O O O O O O O O O Hf Hf Hf Hf O O O O O Hf O O Hf O O O O Hf O O O Hf Hf O O O Hf O O O O O O Mo O Mo Ta Mo O O O O O Mo O O O O O O O O O O O O O Mo O Mo Ta", "tags": "1000101110101100011011011111001100111011010100010001010111100101000010001122121211112122222221222112121221121122111212221221111111121222112212211111111111111111111111111111111", "positions_angstrom": [[9.772, 1.448, 11.536], [0.514, 7.755, 8.298], [7.578, 5.099, 6.336], [5.448, 2.96, 7.69], [0.384, 9.769, 10.937], [6.96, 9.418, 6.119], [9.035, 6.248, 12.55], [8.733, 2.686, 11.528], [2.637, 0.571, 9.669], [1.35, 4.02, 5.752], [2.235, 7.921, 11.355], [0.034, 3.964, 6.736], [1.269, 1.431, 9.757], [6.338, 6.511, 12.765], [3.249, 5.728, 5.982], [6.077, 6.374, 8.59], [7.47, 6.648, 5.763], [9.94, 6.269, 10.099], [10.411, 0.706, 10.281], [3.808, 7.034, 6.746], [4.845, 2.986, 11.401], [9.576, 4.022, 11.298], [5.039, 7.69, 5.918], [7.144, 1.954, 14.069], [2.025, 9.552, 13.291], [7.778, 2.343, 10.234], [5.516, 1.614, 10.843], [5.503, 5.741, 11.621], [6.71, 7.757, 8.023], [0.316, 5.029, 7.928], [6.798, 1.041, 9.987], [1.79, 9.415, 11.679], [4.504, 6.445, 8.12], [2.979, 3.756, 7.823], [8.065, 2.726, 12.989], [2.929, 10.478, 11.152], [1.162, 4.168, 19.733], [4.164, 3.02, 8.647], [10.052, 5.538, 11.545], [7.87, 8.61, 12.672], [4.05, 3.232, 5.5], [2.029, 6.017, 9.626], [5.555, 2.891, 6.084], [7.808, 7.077, 13.18], [9.461, 0.794, 8.93], [3.743, 1.508, 9.056], [9.966, 0.881, 7.401], [7.226, 10.27, 10.891], [0.534, 10.145, 7.088], [2.902, 4.169, 6.232], [2.411, 9.718, 8.828], [6.101, 6.221, 10.184], [6.595, 4.036, 5.572], [4.62, 2.457, 16.417], [0.008, 2.388, 7.124], [6.936, 0.464, 13.483], [5.838, 4.171, 11.881], [1.128, 5.618, 12.013], [3.877, 5.975, 11.676], [0.559, 6.25, 8.939], [9.084, 4.483, 6.171], [6.832, 9.791, 12.387], [1.488, 8.949, 7.742], [4.238, 3.737, 10.074], [8.576, 0.774, 6.591], [6.12, 1.372, 5.909], [6.996, 5.216, 7.872], [7.029, 0.372, 6.845], [2.366, 6.319, 11.191], [2.605, 8.134, 6.856], [6.599, 0.377, 8.47], [6.583, 7.89, 6.399], [8.491, 0.798, 17.177], [8.986, 0.766, 19.56], [7.088, 5.957, 25.345], [2.169, 0.709, 23.539], [4.827, 4.457, 21.303], [3.28, 9.456, 23.821], [6.574, 3.975, 20.377], [9.946, 4.207, 23.341], [7.372, 9.86, 17.956], [3.283, 1.159, 17.196], [4.789, 4.942, 16.853], [8.636, 9.07, 19.618], [4.646, 2.459, 25.31], [5.657, 8.821, 18.129], [0.694, 0.706, 24.926], [4.699, 0.71, 23.345], [9.894, 2.459, 25.301], [3.283, 2.459, 23.83], [8.53, 5.956, 23.818], [9.893, 5.962, 25.297], [7.089, 9.452, 25.346], [7.085, 5.128, 17.962], [1.837, 2.457, 25.353], [5.944, 0.703, 24.93], [4.696, 4.206, 23.346], [0.813, 9.787, 21.549], [0.559, 7.934, 15.661], [7.415, 4.204, 23.538], [0.722, 7.692, 21.372], [5.943, 7.704, 24.924], [5.803, 6.234, 20.952], [5.944, 4.205, 24.931], [8.532, 2.456, 23.823], [2.354, 7.681, 20.302], [3.784, 4.232, 19.491], [2.166, 4.207, 23.54], [3.524, 5.868, 21.768], [1.983, 2.783, 17.97], [9.944, 7.706, 23.334], [7.416, 0.705, 23.536], [0.838, 5.809, 21.84], [3.594, 1.275, 19.31], [6.424, 3.508, 16.67], [0.691, 4.207, 24.929], [7.498, 5.842, 19.941], [3.28, 5.958, 23.824], [1.836, 5.959, 25.347], [9.948, 0.71, 23.339], [0.982, 1.141, 19.692], [4.694, 7.704, 23.34], [7.089, 2.453, 25.35], [4.54, 0.533, 21.041], [4.518, 10.148, 17.298], [9.806, 7.556, 20.024], [7.646, 2.318, 20.059], [0.941, 2.484, 21.654], [10.519, 4.755, 16.896], [3.618, 2.514, 21.549], [7.234, 2.253, 18.039], [0.691, 7.706, 24.921], [3.522, 9.484, 21.816], [2.163, 7.707, 23.529], [4.646, 9.455, 25.296], [8.53, 9.456, 23.816], [4.165, 7.72, 21.003], [1.862, 10.322, 16.547], [7.414, 7.706, 23.528], [1.838, 9.454, 25.346], [10.254, 4.319, 21.322], [9.895, 9.457, 25.291], [4.644, 5.959, 25.301], [7.641, 1.871, 15.614], [9.258, 3.917, 19.36], [6.207, 7.437, 16.694], [5.27, 9.256, 12.508], [10.69, 3.579, 18.06], [8.95, 6.932, 17.328], [3.879, 9.469, 13.747], [10.266, 0.75, 21.244], [0.317, 9.432, 16.39], [7.51, 4.712, 15.544], [5.159, 9.35, 20.018], [9.533, 10.396, 15.565], [2.452, 2.086, 15.256], [10.001, 9.502, 18.0], [3.778, 5.538, 18.15], [7.174, 7.754, 19.404], [3.498, 4.471, 14.55], [2.277, 5.862, 17.491], [4.011, 8.246, 14.878], [8.61, 5.58, 21.575], [8.749, 9.769, 21.54], [8.887, 2.426, 21.674], [8.03, 7.135, 14.764], [4.461, 7.11, 18.77], [9.993, 2.134, 17.306], [5.815, 2.853, 14.301], [6.322, 1.222, 20.89], [4.266, 0.415, 14.57], [3.838, 2.838, 14.493], [3.795, 2.582, 12.568], [7.621, 6.373, 16.438], [2.195, 2.532, 20.07]]}, "run_times": ["melt and quench of 2 cells with the learned potential PET-MAD, 64 runs (175 atoms): 2,414 to 6,155 s each on 4 vCPUs (AMD EPYC, Intel Xeon).", "r²SCAN relaxation, 128 runs (175 atoms): 132 to 1,248 s each on 16 vCPUs (AMD EPYC, Intel Xeon).", "HSE06 single point, 4 runs (175 atoms): 655 to 1,782 s each on 16 vCPUs (AMD EPYC, Intel Xeon)."]}